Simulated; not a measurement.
{"series": "Loss of NHMe2 from Zr(NHMe2)Z4 as a neutral molecule, in the gas", "what_changes": "the ligand Z, which stays", "about": "These values are gathered from the members' own records, and the series may have further members that aren't given here. A pair of members is compared in the methods that have both. The methods disagree on it if two put it in opposite orders, each by more than any stated margin, and it's otherwise too close to tell if one is within that margin. Signs are counted likewise. A percentage is null where the mean size is within the margin. Agreement between methods doesn't show that they're right.", "quantities": [{"quantity": "the reaction's enthalpy at 298 K, in kJ/mol", "methods_and_checks": ["Single points, in Gaussian bases, on PBE0-D3(BJ) structures, with shared vibrational and spin–orbit terms. CCSD(T) is in a triple-zeta basis, with MP2's correction to quadruple zeta. A member may never have been made. The check that follows covers only the members that are marked as within it. On 25 measured binding enthalpies of neutral ligands (mostly CO on transition metals, and amines and ethers on group 13), ωB97M-V is off by a mean of 13 kJ/mol (12%), and misses the marks that were set beforehand."], "members": [{"member": "ZrF4(NHMe2) (Z = F)", "ωB97M-V": 109.5, "PBE0-D3(BJ)": 102.7, "r²SCAN-D4": 106.2, "ωB97M(2)": 111.5, "CCSD(T)": 115.7}, {"member": "ZrCl4(NHMe2) (Z = Cl)", "ωB97M-V": 107.5, "PBE0-D3(BJ)": 102.1, "r²SCAN-D4": 99.5, "ωB97M(2)": 109.3, "CCSD(T)": 110.8}, {"member": "Zr(NMe2)4(NHMe2) (Z = NMe2, dimethylamido)", "ωB97M-V": 62.8, "PBE0-D3(BJ)": 55.4, "r²SCAN-D4": 53.5, "ωB97M(2)": 60.7}, {"member": "Zr(OMe)4(NHMe2) (Z = OMe, methoxo)", "ωB97M-V": 70.1, "PBE0-D3(BJ)": 63.9, "r²SCAN-D4": 68.5, "ωB97M(2)": 70.6, "CCSD(T)": 73.7}], "agreement": {"margin": 4.0, "all methods": {"on_each_member's_sign": {"agree": 4, "disagree": 0}, "on_each_pair's_order": {"agree": 5, "disagree": 0, "too_close_to_tell": 1}}, "PBE0-D3(BJ) against ωB97M-V": {"on_each_member's_sign": {"agree": 4, "disagree": 0}, "on_each_pair's_order": {"agree": 5, "disagree": 0, "too_close_to_tell": 1}, "mean_difference": -6.45, "mean_absolute_difference_as_percent_of_the_mean_size": 7.4, "mean_absolute_difference_in_changes_between_members_as_percent_of_their_mean_size": 3.7}, "r²SCAN-D4 against ωB97M-V": {"on_each_member's_sign": {"agree": 4, "disagree": 0}, "on_each_pair's_order": {"agree": 5, "disagree": 0, "too_close_to_tell": 1}, "mean_difference": -5.55, "mean_absolute_difference_as_percent_of_the_mean_size": 6.3, "mean_absolute_difference_in_changes_between_members_as_percent_of_their_mean_size": 15.7}, "ωB97M(2) against ωB97M-V": {"on_each_member's_sign": {"agree": 4, "disagree": 0}, "on_each_pair's_order": {"agree": 5, "disagree": 0, "too_close_to_tell": 1}, "mean_difference": 0.55, "mean_absolute_difference_as_percent_of_the_mean_size": 1.8, "mean_absolute_difference_in_changes_between_members_as_percent_of_their_mean_size": 7.7}, "CCSD(T) against ωB97M-V": {"on_each_member's_sign": {"agree": 3, "disagree": 0}, "on_each_pair's_order": {"agree": 2, "disagree": 0, "too_close_to_tell": 1}, "mean_difference": 4.37, "mean_absolute_difference_as_percent_of_the_mean_size": 4.6, "mean_absolute_difference_in_changes_between_members_as_percent_of_their_mean_size": 7.4}}}, {"quantity": "the length of the bond that breaks, in Å", "methods_and_checks": ["Relaxed in PBE0-D3(BJ), in the DFT code. On 33 measured gas-phase bond lengths, PBE0-D3(BJ) is off by a mean of 0.009 Å (0.5%), and passes the marks that were set beforehand."], "members": [{"member": "ZrF4(NHMe2) (Z = F)", "PBE0-D3(BJ)": 2.442}, {"member": "ZrCl4(NHMe2) (Z = Cl)", "PBE0-D3(BJ)": 2.447}, {"member": "Zr(NMe2)4(NHMe2) (Z = NMe2, dimethylamido)", "PBE0-D3(BJ)": 2.559}, {"member": "Zr(OMe)4(NHMe2) (Z = OMe, methoxo)", "PBE0-D3(BJ)": 2.467}]}]}